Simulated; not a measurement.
{"material": "VNi₂ on Si(001)", "family": "metallic compounds on silicon and germanium", "design": {"semiconductor": "Si", "face": "(001)", "contact": "VNi2"}, "name": "VNi₂ on Si(001)", "semiconductor": "Si", "semiconductor_face": "(001)", "contact": "VNi2", "contact_structure": "relaxed from COD 1523674", "contact_space_group": "Immm", "spin": "none, so any magnetic order is left out", "terminating_element": null, "segregated_element": null, "method": "Periodic cells of alternating semiconductor and contact, each with two interfaces and its own orientation of the contact, which takes the strain. The learned potential PET-MAD chose each cell's endings and arrangement. Our DFT code then relaxed all but the semiconductor's middle in r²SCAN (PAW, 480 eV). A barrier joins r²SCAN's Fermi level to the bulk's HSE06 band edges through the electrostatic potential in that middle, with spin–orbit coupling in the valence edge. It and the interface energy are means of the cell's two interfaces. The interface energy is against the bulk semiconductor and the strained contact, whose strain energy is the learned potential's, at the chemical potentials given, which are in the middle of any range that is left free, and against the pure element for any added atoms. That with no reservoir has each cell at the potentials that favour it least, of those that the two crystals allow. A relaxation has settled once its forces are under 0.12 eV/Å and the next step promises under 0.03 eV, or once they are under 0.35 eV/Å and two steps have gained under 0.03 eV.", "check_against_measurements": {"summary": "This method failed its comparison with measurements on such contacts. Against published barriers of 12 compound contacts on Si and Ge, half of them sputtered nitrides and most with one reading, it was 0.30 eV off (root mean square). The difference between two contacts was 0.36 eV off, which is worse than the 0.26 eV of predicting none, and had the right sign in only 7 of 18 pairs that differ by 0.2 eV or more. Three of the nitrides, including the worst miss, had an amorphous layer at the interface, which the calculation lacks, but it fails without them too. SiGe and interface energies are unchecked. So these values are this method's, and aren't known to be a real contact's.", "properties": {}}, "notes": ["every interface is clean and at 0 K; the search lets the outer 3 to 4 Å of each crystal mix, which for a reactive metal can take up most or all of the contact, as that may be only 11 Å thick", "the search is short and can miss the lowest arrangement, and the barriers have no image lowering or band bending", "the k-mesh is shifted to leave out the zone's centre, so states at a band's very edge aren't sampled; a negative barrier means that the Fermi level lies in the band, and its size is rough", "VASP supplied the band edges' small steps from the k-mesh to the true extrema, and the spin–orbit shift"], "caution": "Some of these results are doubtful; see the notes after them.", "electron_barrier_eV": 0.53, "hole_barrier_eV": 0.59, "hse06_band_gap_eV": 1.12, "interface_energy_J_per_m2": -0.09, "interface_energy_with_no_reservoir_J_per_m2": 0.12, "values_are": "means over the cells", "cells_without_a_result": 0, "barrier_standard_error_eV": 0.07, "barrier_standard_error_is": "from the 0.14 eV by which such a contact's cells usually scatter", "chemical_potentials_against_the_elements_eV": {"Si": 0.0, "V": -0.34, "Ni": -0.17}, "cells": [{"contact_face": "(001)", "contact_strains_percent": [3.2, -2.7], "area_angstrom2": 88.8, "formula": "Ni77Si107V30", "electron_barrier_eV": 0.61, "hole_barrier_eV": 0.51, "interface_energy_J_per_m2": -0.11, "rough_electron_barriers_at_the_semiconductors_upper_and_lower_faces_from_the_field_in_its_middle_eV": [0.75, 0.48], "depth_of_the_deepest_atom_whose_bonding_differs_from_the_bulks_angstrom": 4.1, "k_mesh": [4, 4, 1], "largest_force_eV_per_angstrom": 0.099, "relaxation_settled": true, "thickest_mixed_layer_angstrom": 3.3, "contact_atoms": 107, "contact_atoms_over_3.6_angstrom_from_the_semiconductors": 50, "structure_from_the_learned_potential": {"lattice_angstrom": [[3.846, 7.693, 0.0], [-7.693, 7.693, 0.0], [-4.126, 2.477, 35.983]], "species": ["V", "V", "V", "V", "V", "V", "V", "V", "V", "V", "Ni", "Ni", "Ni", "Ni", "Ni", "Ni", "Ni", "Ni", "Ni", "Ni", "Si", "Si", "Si", "Si", "Ni", "Si", "Si", "Si", "Ni", "Si", "Si", "Ni", "Ni", "Ni", "Ni", "Si", "Ni", "Si", "Ni", "Ni", "Si", "Ni", "Si", "Si", "Si", "Ni", "Si", "Si", "Si", "Si", "Si", "Si", "Si", "Si", "Si", "Si", "Si", "Si", "Si", "Si", "Si", "Si", "Si", "Si", "Si", "Si", "Si", "Si", "Si", "Si", "Si", "Si", "Si", "Si", "Si", "Si", "Si", "Si", "Si", "Si", "Si", "Si", "Si", "Si", "Si", "Si", "Si", "Si", "Si", "Si", "Si", "Si", "Si", "Si", "Si", "Si", "Si", "Si", "Si", "Si", "Si", "Si", "Si", "Si", "Si", "Si", "Si", "Si", "Si", "Si", "Si", "Si", "Si", "Si", "Si", "Si", "Si", "Si", "Si", "Si", "Si", "Si", "Si", "Si", "Si", "Si", "Si", "Ni", "Ni", "Si", "Si", "Si", "Ni", "Ni", "Si", "Si", "Ni", "Ni", "Si", "Si", "Si", "Si", "Si", "Si", "Ni", "Ni", "Ni", "Ni", "Ni", "Ni", "Ni", "Ni", "Ni", "Ni", "V", "V", "V", "V", "V", "V", "V", "V", "V", "V", "Ni", "Ni", "Ni", "Ni", "Ni", "Ni", "Ni", "Ni", "Ni", "Ni", "Ni", "Ni", "Ni", "Ni", "Ni", "Ni", "Ni", "Ni", "Ni", "Ni", "V", "V", "V", "V", "V", "V", "V", "V", "V", "V", "Ni", "Ni", "Ni", "Ni", "Ni", "Ni", "Ni", "Ni", "Ni", "Ni", "Ni", "Ni", "Ni", "Ni", "Ni", "Ni", "Ni", "Ni", "Ni", "Ni"], "cartesian_positions_angstrom": [[-4.029, 9.91, -14.622], [-7.118, 8.383, -14.604], [-2.01, 13.66, -14.579], [-2.891, 7.546, -14.532], [-1.601, 5.057, -14.533], [1.353, 6.756, -14.517], [0.142, 8.99, -14.509], [-0.917, 11.4, -14.482], [-5.077, 12.301, -14.37], [-0.514, 2.888, -14.393], [-1.959, 9.399, -13.264], [2.283, 8.595, -13.236], [-6.044, 10.412, -13.155], [-2.711, 3.168, -13.134], [-2.953, 11.739, -13.136], [-5.099, 7.928, -13.125], [-3.511, 5.635, -13.088], [0.485, 4.888, -13.0], [-1.138, 6.909, -12.912], [-3.857, 14.162, -12.767], [0.473, 1.061, -12.199], [-4.064, 9.859, -12.181], [1.605, 6.682, -12.042], [-1.772, 13.378, -12.083], [0.151, 8.826, -11.98], [-1.65, 4.803, -11.919], [-0.8, 11.04, -11.86], [-3.229, 7.461, -11.706], [-4.934, 12.121, -11.452], [-1.85, 2.109, -11.268], [0.721, 3.466, -11.11], [-2.156, 9.31, -10.914], [-5.872, 7.523, -10.769], [0.118, 5.72, -10.539], [-3.924, 5.613, -10.534], [-4.047, 14.293, -10.357], [0.009, 1.52, -10.066], [-0.716, 7.8, -10.159], [-1.797, 11.529, -9.854], [1.557, 7.826, -9.924], [-3.97, 10.46, -9.901], [-1.295, 3.815, -9.85], [-2.072, 5.874, -9.196], [-5.647, 5.965, -9.062], [1.748, 5.707, -8.935], [-3.881, 12.512, -8.896], [-5.839, 9.485, -8.826], [-1.955, 9.482, -8.719], [-1.666, 1.911, -8.63], [-1.888, 11.546, -7.553], [-1.873, 3.979, -7.528], [-5.757, 11.466, -7.52], [-1.978, 7.541, -7.452], [1.831, 7.602, -7.452], [-5.725, 7.635, -7.41], [3.826, 7.67, -6.145], [0.022, 3.873, -6.124], [-0.06, 7.68, -6.098], [0.029, 11.575, -6.167], [-3.846, 7.676, -6.06], [-3.823, 11.557, -6.167], [0.0, 1.923, -4.76], [0.0, 5.77, -4.76], [0.0, 9.616, -4.76], [-3.846, 5.77, -4.76], [-3.846, 9.616, -4.76], [-3.846, 13.462, -4.76], [-1.923, 13.462, -3.4], [-5.77, 9.616, -3.4], [1.923, 5.77, -3.4], [1.923, 9.616, -3.4], [-1.923, 5.77, -3.4], [-1.923, 9.616, -3.4], [-5.77, 7.693, -2.04], [-5.77, 11.539, -2.04], [1.923, 7.693, -2.04], [-1.923, 3.846, -2.04], [-1.923, 7.693, -2.04], [-1.923, 11.539, -2.04], [0.0, 11.539, -0.68], [-3.846, 7.693, -0.68], [-3.846, 11.539, -0.68], [3.846, 7.693, -0.68], [0.0, 3.846, -0.68], [0.0, 7.693, -0.68], [-3.846, 5.77, 0.68], [-3.846, 9.616, 0.68], [-3.846, 13.462, 0.68], [0.0, 1.923, 0.68], [0.0, 5.77, 0.68], [0.0, 9.616, 0.68], [1.923, 9.616, 2.04], [-1.923, 5.77, 2.04], [-1.923, 9.616, 2.04], [-1.923, 13.462, 2.04], [-5.77, 9.616, 2.04], [1.923, 5.77, 2.04], [-1.923, 3.846, 3.4], [-1.923, 7.693, 3.4], [-1.923, 11.539, 3.4], [-5.77, 7.693, 3.4], [-5.77, 11.539, 3.4], [1.923, 7.693, 3.4], [3.846, 7.693, 4.76], [0.0, 3.846, 4.76], [0.0, 7.693, 4.76], [0.0, 11.539, 4.76], [-3.846, 7.693, 4.76], [-3.846, 11.539, 4.76], [0.034, 1.917, 6.129], [0.05, 5.784, 6.105], [-0.086, 9.615, 6.109], [-3.817, 5.767, 6.132], [-3.87, 9.598, 6.134], [-3.834, 13.469, 6.137], [1.875, 9.617, 7.355], [-1.852, 5.835, 7.457], [-1.904, 13.423, 7.506], [-5.746, 9.582, 7.557], [1.943, 5.773, 7.535], [-1.976, 9.577, 7.558], [-1.976, 3.844, 8.653], [1.924, 7.788, 8.805], [-5.754, 11.54, 8.903], [-5.566, 7.61, 8.893], [-2.233, 11.507, 8.892], [-1.891, 7.67, 8.981], [-4.034, 12.595, 9.876], [-3.733, 6.719, 9.934], [-3.916, 4.222, 9.925], [-0.122, 3.566, 10.055], [-3.786, 14.964, 10.232], [-1.418, 9.897, 10.473], [-1.299, 1.471, 10.563], [0.387, 8.061, 10.625], [-3.41, 8.696, 10.984], [-5.665, 7.776, 11.194], [-1.586, 7.232, 11.235], [-3.327, 11.096, 11.371], [0.728, 10.35, 11.581], [0.749, 1.883, 11.609], [-4.789, 5.725, 11.648], [2.535, 5.71, 11.625], [-0.726, 5.17, 11.631], [-3.007, 13.331, 12.429], [-2.816, 4.893, 12.515], [1.253, 4.07, 12.593], [-1.406, 11.336, 12.614], [-4.819, 9.696, 12.545], [0.682, 6.694, 12.534], [3.408, 7.827, 12.564], [-1.109, 2.94, 12.603], [-0.612, 8.904, 12.708], [-3.639, 7.353, 12.742], [-5.864, 7.673, 13.861], [-3.916, 11.557, 13.881], [-1.584, 6.924, 13.896], [-2.695, 9.344, 13.917], [1.517, 8.58, 13.954], [0.435, 10.764, 14.095], [2.593, 6.027, 14.074], [0.758, 2.171, 14.093], [-0.499, 4.747, 14.12], [-4.719, 5.502, 14.139], [0.541, 6.61, 15.189], [-1.333, 2.736, 15.234], [-0.627, 8.874, 15.202], [-2.573, 5.056, 15.25], [-1.768, 11.191, 15.2], [-3.673, 7.371, 15.212], [-2.973, 13.457, 15.214], [-4.828, 9.616, 15.154], [-0.277, 0.33, 15.191], [1.631, 4.191, 15.221], [-1.57, 6.96, 16.463], [0.344, 10.801, 16.498], [-2.726, 9.268, 16.448], [-4.674, 5.418, 16.523], [-3.916, 11.536, 16.434], [-5.82, 7.693, 16.422], [2.61, 6.145, 16.501], [0.735, 2.278, 16.502], [1.496, 8.512, 16.448], [-0.427, 4.663, 16.513], [-3.689, 7.331, 17.74], [-1.8, 11.181, 17.735], [-4.85, 9.592, 17.715], [-2.952, 13.455, 17.743], [1.68, 4.229, 17.737], [-0.229, 0.367, 17.728], [0.526, 6.59, 17.737], [-1.388, 2.722, 17.737], [-0.627, 8.883, 17.736], [-2.557, 5.063, 17.759], [-1.565, 6.968, 19.026], [0.339, 10.818, 18.984], [-2.747, 9.24, 18.997], [-4.671, 5.401, 19.057], [-3.926, 11.522, 18.987], [-5.806, 7.664, 18.987], [2.642, 6.168, 19.021], [0.714, 2.312, 18.996], [1.518, 8.495, 18.979], [-0.431, 4.648, 18.976], [-3.66, 7.316, 20.302], [-1.815, 11.156, 20.246], [-4.908, 9.577, 20.276], [-2.954, 13.415, 20.28], [1.67, 4.237, 20.241], [-0.18, 0.389, 20.276], [0.536, 6.586, 20.254], [-1.4, 2.721, 20.258], [-0.6, 8.888, 20.273], [-2.531, 5.076, 20.269]]}, "structure_relaxed_in_r2scan": {"lattice_angstrom": [[3.846, 7.693, 0.0], [-7.693, 7.693, 0.0], [-4.142, 2.482, 35.994]], "species": ["V", "V", "V", "V", "V", "V", "V", "V", "V", "V", "Ni", "Ni", "Ni", "Ni", "Ni", "Ni", "Ni", "Ni", "Ni", "Ni", "Si", "Si", "Si", "Si", "Ni", "Si", "Si", "Si", "Ni", "Si", "Si", "Ni", "Ni", "Ni", "Ni", "Si", "Ni", "Si", "Ni", "Ni", "Si", "Ni", "Si", "Si", "Si", "Ni", "Si", "Si", "Si", "Si", "Si", "Si", "Si", "Si", "Si", "Si", "Si", "Si", "Si", "Si", "Si", "Si", "Si", "Si", "Si", "Si", "Si", "Si", "Si", "Si", "Si", "Si", "Si", "Si", "Si", "Si", "Si", "Si", "Si", "Si", "Si", "Si", "Si", "Si", "Si", "Si", "Si", "Si", "Si", "Si", "Si", "Si", "Si", "Si", "Si", "Si", "Si", "Si", "Si", "Si", "Si", "Si", "Si", "Si", "Si", "Si", "Si", "Si", "Si", "Si", "Si", "Si", "Si", "Si", "Si", "Si", "Si", "Si", "Si", "Si", "Si", "Si", "Si", "Si", "Si", "Si", "Si", "Ni", "Ni", "Si", "Si", "Si", "Ni", "Ni", "Si", "Si", "Ni", "Ni", "Si", "Si", "Si", "Si", "Si", "Si", "Ni", "Ni", "Ni", "Ni", "Ni", "Ni", "Ni", "Ni", "Ni", "Ni", "V", "V", "V", "V", "V", "V", "V", "V", "V", "V", "Ni", "Ni", "Ni", "Ni", "Ni", "Ni", "Ni", "Ni", "Ni", "Ni", "Ni", "Ni", "Ni", "Ni", "Ni", "Ni", "Ni", "Ni", "Ni", "Ni", "V", "V", "V", "V", "V", "V", "V", "V", "V", "V", "Ni", "Ni", "Ni", "Ni", "Ni", "Ni", "Ni", "Ni", "Ni", "Ni", "Ni", "Ni", "Ni", "Ni", "Ni", "Ni", "Ni", "Ni", "Ni", "Ni"], "cartesian_positions_angstrom": [[-4.016, 9.919, -14.627], [-7.097, 8.386, -14.615], [-2.003, 13.669, -14.6], [-2.845, 7.504, -14.547], [-1.598, 5.044, -14.554], [1.395, 6.745, -14.532], [0.158, 8.989, -14.539], [-0.928, 11.395, -14.484], [-5.07, 12.28, -14.397], [-0.51, 2.896, -14.39], [-1.934, 9.368, -13.283], [2.281, 8.596, -13.262], [-6.023, 10.395, -13.155], [-2.733, 3.153, -13.142], [-2.931, 11.726, -13.176], [-5.054, 7.94, -13.131], [-3.517, 5.622, -13.081], [0.526, 4.897, -13.018], [-1.128, 6.89, -12.901], [-3.868, 14.178, -12.786], [0.455, 1.081, -12.208], [-4.048, 9.888, -12.166], [1.595, 6.712, -12.034], [-1.796, 13.375, -12.102], [0.169, 8.784, -11.994], [-1.593, 4.761, -11.977], [-0.819, 11.058, -11.866], [-3.171, 7.453, -11.724], [-4.962, 12.108, -11.453], [-1.852, 2.095, -11.263], [0.707, 3.478, -11.114], [-2.168, 9.322, -10.923], [-5.866, 7.514, -10.808], [0.123, 5.73, -10.548], [-3.95, 5.635, -10.55], [-4.055, 14.326, -10.369], [0.031, 1.522, -10.062], [-0.719, 7.816, -10.138], [-1.763, 11.527, -9.832], [1.564, 7.832, -9.896], [-3.961, 10.454, -9.877], [-1.33, 3.824, -9.878], [-2.082, 5.884, -9.22], [-5.666, 5.982, -9.073], [1.739, 5.679, -8.954], [-3.87, 12.535, -8.949], [-5.856, 9.51, -8.78], [-1.978, 9.479, -8.701], [-1.615, 1.918, -8.618], [-1.904, 11.539, -7.533], [-1.874, 3.988, -7.537], [-5.763, 11.488, -7.491], [-1.995, 7.522, -7.448], [1.824, 7.606, -7.461], [-5.722, 7.632, -7.402], [3.82, 7.671, -6.148], [0.014, 3.875, -6.116], [-0.063, 7.676, -6.104], [0.028, 11.58, -6.173], [-3.853, 7.673, -6.048], [-3.823, 11.549, -6.15], [0.0, 1.923, -4.76], [0.0, 5.77, -4.76], [0.0, 9.616, -4.76], [-3.846, 5.77, -4.76], [-3.846, 9.616, -4.76], [-3.846, 13.462, -4.76], [-1.923, 13.462, -3.4], [-5.77, 9.616, -3.4], [1.923, 5.77, -3.4], [1.923, 9.616, -3.4], [-1.923, 5.77, -3.4], [-1.923, 9.616, -3.4], [-5.77, 7.693, -2.04], [-5.77, 11.539, -2.04], [1.923, 7.693, -2.04], [-1.923, 3.846, -2.04], [-1.923, 7.693, -2.04], [-1.923, 11.539, -2.04], [0.0, 11.539, -0.68], [-3.846, 7.693, -0.68], [-3.846, 11.539, -0.68], [3.846, 7.693, -0.68], [0.0, 3.846, -0.68], [0.0, 7.693, -0.68], [-3.846, 5.77, 0.68], [-3.846, 9.616, 0.68], [-3.846, 13.462, 0.68], [0.0, 1.923, 0.68], [0.0, 5.77, 0.68], [0.0, 9.616, 0.68], [1.923, 9.616, 2.04], [-1.923, 5.77, 2.04], [-1.923, 9.616, 2.04], [-1.923, 13.462, 2.04], [-5.77, 9.616, 2.04], [1.923, 5.77, 2.04], [-1.923, 3.846, 3.4], [-1.923, 7.693, 3.4], [-1.923, 11.539, 3.4], [-5.77, 7.693, 3.4], [-5.77, 11.539, 3.4], [1.923, 7.693, 3.4], [3.846, 7.693, 4.76], [0.0, 3.846, 4.76], [0.0, 7.693, 4.76], [0.0, 11.539, 4.76], [-3.846, 7.693, 4.76], [-3.846, 11.539, 4.76], [0.04, 1.919, 6.133], [0.054, 5.786, 6.089], [-0.097, 9.611, 6.104], [-3.831, 5.767, 6.124], [-3.862, 9.598, 6.135], [-3.839, 13.476, 6.128], [1.866, 9.61, 7.331], [-1.853, 5.844, 7.416], [-1.922, 13.449, 7.503], [-5.729, 9.593, 7.565], [1.939, 5.793, 7.517], [-1.98, 9.58, 7.578], [-1.976, 3.851, 8.59], [1.944, 7.801, 8.801], [-5.748, 11.564, 8.897], [-5.52, 7.626, 8.899], [-2.22, 11.525, 8.9], [-1.907, 7.644, 8.973], [-4.023, 12.606, 9.879], [-3.736, 6.746, 10.006], [-3.89, 4.233, 9.9], [-0.13, 3.571, 9.996], [-3.797, 14.963, 10.241], [-1.442, 9.887, 10.438], [-1.33, 1.464, 10.606], [0.411, 8.045, 10.651], [-3.378, 8.712, 11.02], [-5.688, 7.782, 11.21], [-1.564, 7.21, 11.234], [-3.308, 11.102, 11.353], [0.701, 10.362, 11.567], [0.74, 1.944, 11.589], [-4.8, 5.703, 11.66], [2.538, 5.699, 11.63], [-0.707, 5.128, 11.629], [-2.993, 13.325, 12.485], [-2.811, 4.872, 12.469], [1.261, 4.087, 12.659], [-1.432, 11.322, 12.649], [-4.819, 9.712, 12.536], [0.663, 6.686, 12.538], [3.496, 7.832, 12.578], [-1.136, 2.929, 12.645], [-0.608, 8.91, 12.714], [-3.634, 7.331, 12.74], [-5.838, 7.67, 13.869], [-3.931, 11.561, 13.858], [-1.581, 6.913, 13.895], [-2.7, 9.316, 13.931], [1.528, 8.584, 13.918], [0.443, 10.76, 14.099], [2.584, 6.049, 14.077], [0.746, 2.173, 14.106], [-0.51, 4.741, 14.13], [-4.7, 5.464, 14.161], [0.533, 6.616, 15.183], [-1.335, 2.734, 15.257], [-0.621, 8.879, 15.2], [-2.572, 5.063, 15.264], [-1.789, 11.182, 15.21], [-3.675, 7.364, 15.212], [-2.975, 13.446, 15.193], [-4.817, 9.607, 15.144], [-0.27, 0.312, 15.193], [1.632, 4.181, 15.228], [-1.57, 6.972, 16.473], [0.343, 10.805, 16.495], [-2.727, 9.257, 16.455], [-4.679, 5.412, 16.529], [-3.922, 11.527, 16.432], [-5.822, 7.683, 16.412], [2.602, 6.134, 16.5], [0.739, 2.266, 16.5], [1.5, 8.503, 16.447], [-0.424, 4.671, 16.515], [-3.69, 7.326, 17.748], [-1.797, 11.181, 17.74], [-4.846, 9.58, 17.713], [-2.959, 13.442, 17.74], [1.677, 4.218, 17.739], [-0.234, 0.355, 17.726], [0.528, 6.593, 17.738], [-1.38, 2.726, 17.736], [-0.624, 8.901, 17.742], [-2.554, 5.067, 17.762], [-1.564, 6.982, 19.03], [0.353, 10.829, 18.993], [-2.749, 9.242, 19.002], [-4.674, 5.403, 19.064], [-3.934, 11.512, 18.988], [-5.809, 7.656, 18.982], [2.632, 6.153, 19.022], [0.714, 2.298, 18.999], [1.52, 8.503, 18.985], [-0.438, 4.657, 18.982], [-3.666, 7.312, 20.318], [-1.813, 11.164, 20.248], [-4.896, 9.564, 20.28], [-2.967, 13.41, 20.289], [1.652, 4.219, 20.241], [-0.186, 0.372, 20.281], [0.531, 6.586, 20.254], [-1.375, 2.733, 20.278], [-0.598, 8.902, 20.275], [-2.535, 5.086, 20.282]]}}, {"contact_face": "(010)", "contact_strains_percent": [2.5, 2.1], "area_angstrom2": 59.2, "formula": "Ni48Si69V21", "electron_barrier_eV": 0.5, "hole_barrier_eV": 0.62, "interface_energy_J_per_m2": 0.04, "rough_electron_barriers_at_the_semiconductors_upper_and_lower_faces_from_the_field_in_its_middle_eV": [0.57, 0.43], "depth_of_the_deepest_atom_whose_bonding_differs_from_the_bulks_angstrom": 5.4, "k_mesh": [4, 4, 1], "largest_force_eV_per_angstrom": 0.087, "relaxation_settled": true, "thickest_mixed_layer_angstrom": 2.5, "contact_atoms": 69, "contact_atoms_over_3.6_angstrom_from_the_semiconductors": 31, "structure_from_the_learned_potential": {"lattice_angstrom": [[7.693, 0.0, 0.0], [0.0, 7.693, 0.0], [0.148, -2.478, 35.287]], "species": ["V", "V", "Ni", "Ni", "Ni", "Ni", "Ni", "V", "Ni", "Si", "Si", "V", "Si", "Ni", "Ni", "Ni", "Ni", "Ni", "Si", "Si", "V", "Si", "Si", "Si", "Ni", "Si", "Si", "Si", "Si", "Si", "Si", "Si", "Si", "Si", "Si", "Si", "Si", "Si", "Si", "Si", "Si", "Si", "Si", "Si", "Si", "Si", "Si", "Si", "Si", "Si", "Si", "Si", "Si", "Si", "Si", "Si", "Si", "Si", "Si", "Si", "Si", "Si", "Si", "Si", "Si", "Si", "Si", "Si", "Si", "Si", "Si", "Si", "Si", "Si", "Si", "Si", "Si", "Si", "Si", "Si", "Si", "Ni", "Ni", "Si", "Ni", "Si", "Ni", "Si", "Ni", "Ni", "V", "Si", "Si", "Ni", "V", "Ni", "Ni", "Ni", "Ni", "Ni", "V", "V", "Ni", "Ni", "Ni", "V", "V", "V", "Ni", "Ni", "Ni", "Ni", "Ni", "Ni", "V", "V", "V", "Ni", "Ni", "Ni", "Ni", "Ni", "Ni", "V", "V", "V", "Ni", "Ni", "Ni", "Ni", "Ni", "Ni", "V", "V", "V", "Ni", "Ni", "Ni"], "cartesian_positions_angstrom": [[3.41, 4.461, -12.731], [0.745, 4.512, -12.697], [3.33, 1.885, -12.688], [0.784, 1.903, -12.666], [3.334, 7.044, -12.638], [0.803, 7.042, -12.572], [5.94, 6.982, -12.526], [5.946, 4.488, -12.529], [5.908, 1.961, -12.474], [7.244, 0.622, -11.12], [2.09, 3.053, -11.104], [4.532, 0.594, -11.08], [2.178, 5.867, -11.043], [4.374, 3.198, -10.808], [4.492, 5.733, -10.822], [7.458, 3.226, -10.79], [1.936, 0.684, -10.716], [7.525, 5.864, -10.506], [5.921, 4.428, -9.617], [5.737, 6.957, -9.387], [5.895, 1.856, -9.273], [3.412, 1.67, -9.195], [0.846, 2.184, -9.054], [1.527, 5.808, -8.809], [0.128, 0.041, -8.636], [2.202, 0.111, -7.699], [1.767, 3.827, -7.53], [5.726, 3.425, -7.397], [5.84, 0.454, -7.296], [3.76, 3.835, -6.178], [3.897, -0.012, -6.08], [-0.069, 3.85, -6.082], [0.157, 0.02, -6.151], [3.846, 5.77, -4.76], [3.846, 1.923, -4.76], [0.0, 5.77, -4.76], [0.0, 1.923, -4.76], [5.77, 1.923, -3.4], [5.77, 5.77, -3.4], [1.923, 1.923, -3.4], [1.923, 5.77, -3.4], [5.77, 3.846, -2.04], [5.77, 7.693, -2.04], [1.923, 3.846, -2.04], [1.923, 7.693, -2.04], [0.0, 0.0, -0.68], [0.0, 3.846, -0.68], [3.846, 0.0, -0.68], [3.846, 3.846, -0.68], [0.0, 1.923, 0.68], [0.0, 5.77, 0.68], [3.846, 1.923, 0.68], [3.846, 5.77, 0.68], [1.923, 5.77, 2.04], [1.923, 1.923, 2.04], [5.77, 5.77, 2.04], [5.77, 1.923, 2.04], [1.923, 7.693, 3.4], [1.923, 3.846, 3.4], [5.77, 7.693, 3.4], [5.77, 3.846, 3.4], [3.846, 3.846, 4.76], [3.846, 0.0, 4.76], [0.0, 3.846, 4.76], [0.0, 0.0, 4.76], [3.848, 5.762, 6.167], [3.865, 1.927, 6.079], [7.682, 5.769, 6.169], [7.68, 1.923, 6.084], [1.93, 1.92, 7.373], [5.77, 1.909, 7.453], [1.918, 5.751, 7.555], [5.762, 5.779, 7.589], [1.938, 0.067, 8.786], [1.9, 3.757, 8.842], [5.775, 3.786, 8.872], [5.747, 0.06, 8.906], [7.677, 2.928, 10.118], [0.086, 0.542, 10.146], [3.842, 3.194, 10.177], [3.752, 0.579, 10.212], [5.859, 3.762, 11.206], [1.825, 3.619, 11.203], [2.108, 5.913, 11.315], [5.783, 0.291, 11.25], [5.725, 5.93, 12.092], [0.374, 7.09, 12.13], [0.108, 4.664, 12.164], [3.778, 4.618, 12.233], [3.665, 7.15, 12.254], [3.694, 1.992, 12.298], [1.123, 1.779, 12.536], [6.128, 2.024, 12.747], [2.305, 3.306, 13.912], [2.114, 5.814, 13.99], [2.315, 0.617, 13.992], [7.462, 3.328, 14.021], [4.824, 0.661, 14.055], [7.421, 0.739, 14.077], [4.811, 3.324, 14.065], [7.256, 5.907, 14.213], [4.627, 5.84, 14.259], [0.954, 7.135, 15.792], [6.061, 7.159, 15.829], [3.46, 7.135, 15.822], [1.021, 2.009, 15.784], [6.086, 2.013, 15.804], [3.506, 1.992, 15.749], [0.953, 4.56, 15.783], [6.063, 4.552, 15.804], [3.45, 4.528, 15.804], [7.356, 3.279, 17.495], [4.778, 3.276, 17.504], [2.218, 3.273, 17.533], [7.36, 5.845, 17.517], [4.774, 5.838, 17.521], [2.212, 5.843, 17.541], [7.358, 0.731, 17.502], [4.773, 0.727, 17.51], [2.217, 0.729, 17.536], [6.068, 7.127, 19.214], [3.511, 7.124, 19.245], [0.92, 7.13, 19.237], [6.066, 2.0, 19.218], [3.519, 1.999, 19.234], [0.915, 2.001, 19.222], [6.066, 4.561, 19.214], [3.513, 4.56, 19.242], [0.922, 4.559, 19.23], [4.811, 3.294, 20.964], [2.207, 3.285, 20.928], [7.338, 3.298, 20.962], [4.839, 5.84, 20.943], [2.199, 5.83, 20.894], [7.304, 5.84, 20.957], [4.816, 0.698, 20.965], [2.202, 0.732, 20.92], [7.322, 0.721, 20.972]]}, "structure_relaxed_in_r2scan": {"lattice_angstrom": [[7.693, 0.0, 0.0], [0.0, 7.693, 0.0], [0.14, -2.476, 35.297]], "species": ["V", "V", "Ni", "Ni", "Ni", "Ni", "Ni", "V", "Ni", "Si", "Si", "V", "Si", "Ni", "Ni", "Ni", "Ni", "Ni", "Si", "Si", "V", "Si", "Si", "Si", "Ni", "Si", "Si", "Si", "Si", "Si", "Si", "Si", "Si", "Si", "Si", "Si", "Si", "Si", "Si", "Si", "Si", "Si", "Si", "Si", "Si", "Si", "Si", "Si", "Si", "Si", "Si", "Si", "Si", "Si", "Si", "Si", "Si", "Si", "Si", "Si", "Si", "Si", "Si", "Si", "Si", "Si", "Si", "Si", "Si", "Si", "Si", "Si", "Si", "Si", "Si", "Si", "Si", "Si", "Si", "Si", "Si", "Ni", "Ni", "Si", "Ni", "Si", "Ni", "Si", "Ni", "Ni", "V", "Si", "Si", "Ni", "V", "Ni", "Ni", "Ni", "Ni", "Ni", "V", "V", "Ni", "Ni", "Ni", "V", "V", "V", "Ni", "Ni", "Ni", "Ni", "Ni", "Ni", "V", "V", "V", "Ni", "Ni", "Ni", "Ni", "Ni", "Ni", "V", "V", "V", "Ni", "Ni", "Ni", "Ni", "Ni", "Ni", "V", "V", "V", "Ni", "Ni", "Ni"], "cartesian_positions_angstrom": [[3.396, 4.472, -12.753], [0.764, 4.523, -12.692], [3.331, 1.892, -12.694], [0.793, 1.907, -12.687], [3.346, 7.021, -12.662], [0.841, 7.024, -12.578], [5.965, 6.959, -12.506], [5.982, 4.488, -12.512], [5.923, 1.979, -12.442], [7.247, 0.598, -11.112], [2.093, 3.034, -11.11], [4.524, 0.587, -11.07], [2.217, 5.918, -11.019], [4.359, 3.198, -10.827], [4.513, 5.722, -10.838], [7.485, 3.166, -10.8], [1.88, 0.71, -10.664], [7.536, 5.848, -10.516], [5.942, 4.403, -9.682], [5.729, 6.921, -9.372], [5.856, 1.868, -9.321], [3.401, 1.695, -9.185], [0.807, 2.189, -9.03], [1.52, 5.828, -8.809], [0.101, 0.057, -8.626], [2.174, 0.099, -7.68], [1.768, 3.84, -7.542], [5.728, 3.401, -7.414], [5.828, 0.443, -7.319], [3.766, 3.831, -6.185], [3.887, -0.011, -6.085], [-0.067, 3.852, -6.089], [0.139, 0.027, -6.143], [3.846, 5.77, -4.76], [3.846, 1.923, -4.76], [0.0, 5.77, -4.76], [0.0, 1.923, -4.76], [5.77, 1.923, -3.4], [5.77, 5.77, -3.4], [1.923, 1.923, -3.4], [1.923, 5.77, -3.4], [5.77, 3.846, -2.04], [5.77, 7.693, -2.04], [1.923, 3.846, -2.04], [1.923, 7.693, -2.04], [0.0, 0.0, -0.68], [0.0, 3.846, -0.68], [3.846, 0.0, -0.68], [3.846, 3.846, -0.68], [0.0, 1.923, 0.68], [0.0, 5.77, 0.68], [3.846, 1.923, 0.68], [3.846, 5.77, 0.68], [1.923, 5.77, 2.04], [1.923, 1.923, 2.04], [5.77, 5.77, 2.04], [5.77, 1.923, 2.04], [1.923, 7.693, 3.4], [1.923, 3.846, 3.4], [5.77, 7.693, 3.4], [5.77, 3.846, 3.4], [3.846, 3.846, 4.76], [3.846, 0.0, 4.76], [0.0, 3.846, 4.76], [0.0, 0.0, 4.76], [3.853, 5.762, 6.172], [3.873, 1.928, 6.077], [7.681, 5.77, 6.167], [7.679, 1.925, 6.073], [1.93, 1.927, 7.351], [5.778, 1.908, 7.441], [1.916, 5.75, 7.55], [5.771, 5.777, 7.591], [1.938, 0.085, 8.772], [1.906, 3.747, 8.834], [5.783, 3.774, 8.868], [5.752, 0.066, 8.897], [7.69, 2.913, 10.078], [0.091, 0.527, 10.128], [3.84, 3.175, 10.163], [3.761, 0.551, 10.196], [5.856, 3.702, 11.223], [1.828, 3.588, 11.204], [2.128, 5.872, 11.391], [5.801, 0.351, 11.283], [5.736, 5.934, 12.097], [0.432, 7.123, 12.132], [0.106, 4.676, 12.148], [3.795, 4.581, 12.266], [3.686, 7.157, 12.243], [3.679, 1.988, 12.303], [1.101, 1.809, 12.6], [6.103, 2.029, 12.84], [2.305, 3.314, 13.934], [2.09, 5.817, 14.019], [2.314, 0.593, 13.991], [7.465, 3.36, 14.027], [4.789, 0.662, 14.102], [7.407, 0.716, 14.096], [4.78, 3.319, 14.111], [7.262, 5.912, 14.229], [4.635, 5.846, 14.27], [0.965, 7.136, 15.82], [6.046, 7.154, 15.849], [3.444, 7.134, 15.844], [1.011, 2.006, 15.785], [6.094, 2.016, 15.821], [3.491, 1.992, 15.776], [0.953, 4.554, 15.821], [6.061, 4.55, 15.818], [3.437, 4.532, 15.828], [7.358, 3.272, 17.512], [4.782, 3.273, 17.514], [2.213, 3.267, 17.56], [7.355, 5.844, 17.526], [4.752, 5.841, 17.526], [2.214, 5.846, 17.564], [7.362, 0.736, 17.514], [4.772, 0.734, 17.522], [2.216, 0.729, 17.562], [6.068, 7.126, 19.21], [3.513, 7.13, 19.257], [0.905, 7.127, 19.245], [6.062, 2.002, 19.223], [3.525, 1.996, 19.256], [0.913, 1.999, 19.238], [6.07, 4.565, 19.214], [3.517, 4.557, 19.24], [0.91, 4.568, 19.228], [4.827, 3.289, 20.977], [2.2, 3.291, 20.91], [7.336, 3.298, 20.962], [4.836, 5.837, 20.944], [2.208, 5.828, 20.91], [7.3, 5.84, 20.966], [4.83, 0.702, 20.984], [2.195, 0.734, 20.924], [7.315, 0.726, 20.98]]}}, {"contact_face": "(001)", "contact_strains_percent": [3.2, -2.7], "area_angstrom2": 88.8, "formula": "Ni77Si108V30", "electron_barrier_eV": 0.55, "hole_barrier_eV": 0.57, "interface_energy_J_per_m2": -0.2, "rough_electron_barriers_at_the_semiconductors_upper_and_lower_faces_from_the_field_in_its_middle_eV": [0.76, 0.33], "depth_of_the_deepest_atom_whose_bonding_differs_from_the_bulks_angstrom": 4.1, "k_mesh": [4, 2, 1], "largest_force_eV_per_angstrom": 0.094, "relaxation_settled": true, "thickest_mixed_layer_angstrom": 2.6, "contact_atoms": 107, "contact_atoms_over_3.6_angstrom_from_the_semiconductors": 51, "structure_from_the_learned_potential": {"lattice_angstrom": [[-7.693, 0.0, 0.0], [-3.846, -11.539, 0.0], [3.262, 4.397, 36.011]], "species": ["V", "V", "V", "V", "V", "V", "V", "V", "V", "V", "Ni", "Ni", "Ni", "Ni", "Ni", "Ni", "Ni", "Ni", "Ni", "Ni", "Si", "Si", "Si", "Si", "Si", "Si", "Ni", "Si", "Ni", "Si", "Si", "Si", "Ni", "Si", "Ni", "Ni", "Si", "Ni", "Ni", "Si", "Si", "Si", "Si", "Si", "Si", "Si", "Si", "Si", "Si", "Si", "Si", "Si", "Si", "Si", "Si", "Si", "Si", "Si", "Si", "Si", "Si", "Si", "Si", "Si", "Si", "Si", "Si", "Si", "Si", "Si", "Si", "Si", "Si", "Si", "Si", "Si", "Si", "Si", "Si", "Si", "Si", "Si", "Si", "Si", "Si", "Si", "Si", "Si", "Si", "Si", "Si", "Si", "Si", "Si", "Si", "Si", "Si", "Si", "Si", "Si", "Si", "Si", "Si", "Si", "Si", "Si", "Si", "Si", "Si", "Si", "Si", "Si", "Si", "Si", "Si", "Si", "Si", "Si", "Si", "Si", "Si", "Si", "Si", "Ni", "Si", "Si", "Ni", "Si", "Si", "Ni", "Ni", "Ni", "Si", "Ni", "Si", "Ni", "Si", "Ni", "Ni", "Ni", "Si", "Si", "Si", "Si", "Si", "Ni", "Ni", "Ni", "Ni", "Ni", "Ni", "Ni", "Ni", "Ni", "Ni", "V", "V", "V", "V", "V", "V", "V", "V", "V", "V", "Ni", "Ni", "Ni", "Ni", "Ni", "Ni", "Ni", "Ni", "Ni", "Ni", "Ni", "Ni", "Ni", "Ni", "Ni", "Ni", "Ni", "Ni", "Ni", "Ni", "V", "V", "V", "V", "V", "V", "V", "V", "V", "V", "Ni", "Ni", "Ni", "Ni", "Ni", "Ni", "Ni", "Ni", "Ni", "Ni", "Ni", "Ni", "Ni", "Ni", "Ni", "Ni", "Ni", "Ni", "Ni", "Ni"], "cartesian_positions_angstrom": [[-8.271, -8.227, -14.317], [-7.442, -10.705, -14.271], [-4.778, -7.264, -14.249], [-5.588, -4.789, -14.221], [-7.04, -0.261, -14.167], [-2.118, -3.751, -14.141], [-2.825, -1.412, -14.072], [-6.327, -2.607, -13.964], [-9.017, -5.988, -13.941], [-3.991, -9.487, -13.949], [-5.345, -11.247, -12.918], [-4.954, -0.802, -12.811], [-6.431, -8.973, -12.85], [-9.318, -9.988, -12.803], [-0.725, -2.016, -12.723], [-4.071, -3.045, -12.626], [-2.653, -7.75, -12.669], [-6.553, -6.451, -12.623], [-3.851, -5.59, -12.496], [-7.826, -4.351, -12.451], [-8.242, -7.872, -11.915], [-4.77, -7.768, -11.799], [-5.657, -4.36, -11.754], [-2.276, -4.08, -11.688], [-7.249, -11.02, -11.75], [-7.372, -0.195, -11.666], [-6.193, -2.134, -11.22], [-10.655, -9.457, -11.087], [-5.234, -9.976, -10.908], [-3.893, -1.725, -10.728], [-8.268, -2.674, -10.515], [-7.626, -5.763, -10.528], [-9.228, -11.284, -10.438], [-3.416, -6.039, -10.317], [-6.542, -7.752, -10.329], [-9.235, -7.659, -9.879], [-7.753, -9.622, -9.824], [-6.52, -3.98, -9.652], [-4.054, -8.281, -9.554], [-5.491, -5.944, -9.088], [-5.704, -1.885, -9.001], [-2.18, -1.902, -9.008], [-9.367, -5.611, -8.83], [-9.959, -9.598, -8.722], [-5.705, -9.639, -8.702], [-5.886, -0.059, -7.507], [-5.768, -3.853, -7.523], [-1.977, -0.077, -7.507], [-1.968, -3.728, -7.505], [-5.647, -7.648, -7.452], [-9.485, -7.595, -7.44], [-7.591, -7.687, -6.099], [-7.702, -3.822, -6.148], [-3.745, -7.668, -6.099], [-3.868, -3.862, -6.138], [-3.911, -0.005, -6.155], [-0.077, -0.037, -6.113], [-7.693, -5.77, -4.76], [-7.693, -1.923, -4.76], [-3.846, -5.77, -4.76], [-3.846, -1.923, -4.76], [-7.693, -9.616, -4.76], [-3.846, -9.616, -4.76], [-5.77, -9.616, -3.4], [-5.77, -5.77, -3.4], [-9.616, -9.616, -3.4], [-1.923, -5.77, -3.4], [-1.923, -1.923, -3.4], [-5.77, -1.923, -3.4], [-5.77, -7.693, -2.04], [-5.77, -3.846, -2.04], [-9.616, -7.693, -2.04], [-1.923, -3.846, -2.04], [-1.923, 0.0, -2.04], [-5.77, 0.0, -2.04], [0.0, 0.0, -0.68], [-3.846, -7.693, -0.68], [-3.846, 0.0, -0.68], [-7.693, -7.693, -0.68], [-7.693, -3.846, -0.68], [-3.846, -3.846, -0.68], [-3.846, -9.616, 0.68], [-3.846, -5.77, 0.68], [-7.693, -9.616, 0.68], [-7.693, -5.77, 0.68], [-7.693, -1.923, 0.68], [-3.846, -1.923, 0.68], [-5.77, -1.923, 2.04], [-9.616, -9.616, 2.04], [-1.923, -1.923, 2.04], [-5.77, -9.616, 2.04], [-5.77, -5.77, 2.04], [-1.923, -5.77, 2.04], [-5.77, 0.0, 3.4], [-9.616, -7.693, 3.4], [-1.923, 0.0, 3.4], [-5.77, -7.693, 3.4], [-5.77, -3.846, 3.4], [-1.923, -3.846, 3.4], [-3.846, -3.846, 4.76], [-3.846, 0.0, 4.76], [-7.693, -3.846, 4.76], [0.0, 0.0, 4.76], [-3.846, -7.693, 4.76], [-7.693, -7.693, 4.76], [-3.837, -1.92, 6.162], [-7.673, -9.63, 6.159], [-7.689, -1.904, 6.153], [-3.808, -9.621, 6.107], [-3.849, -5.772, 6.124], [-7.774, -5.775, 6.064], [-5.857, -5.8, 7.348], [-9.618, -9.638, 7.507], [-5.701, -9.658, 7.48], [-1.931, -5.74, 7.522], [-1.909, -1.856, 7.534], [-5.765, -2.008, 7.535], [-5.911, -7.691, 8.734], [-6.034, -3.987, 8.782], [-1.82, -3.772, 8.897], [-9.602, -7.695, 8.899], [-5.55, -11.489, 8.96], [-5.709, -0.65, 9.459], [-9.627, -9.993, 9.726], [-3.89, -6.809, 9.837], [-4.008, -4.444, 9.882], [-7.823, -8.308, 10.064], [-7.472, -10.695, 10.126], [-7.339, -6.138, 10.313], [-7.743, -4.013, 10.315], [-11.508, -11.554, 10.451], [-5.664, -7.56, 10.992], [-3.937, -1.506, 10.954], [-2.449, -3.246, 11.065], [-4.636, -9.577, 11.156], [-10.217, -8.169, 11.233], [-8.218, -2.041, 11.307], [-2.144, -0.453, 11.706], [-5.995, -1.563, 11.719], [-6.796, -9.629, 12.001], [-5.028, -3.765, 11.979], [-10.206, -10.607, 12.095], [-7.749, -7.556, 12.247], [-8.737, -4.836, 12.182], [-3.982, -6.73, 12.311], [-6.282, -5.697, 12.849], [-7.102, -3.378, 13.01], [-8.222, -11.455, 13.044], [-3.133, -4.626, 13.129], [-3.688, -2.225, 13.113], [-9.623, -6.747, 13.259], [-4.722, -10.27, 13.277], [-7.822, -0.965, 13.224], [-8.99, -9.121, 13.305], [-5.603, -7.99, 13.376], [-1.566, -2.793, 14.254], [-3.406, -8.53, 14.468], [-5.751, -1.622, 14.401], [-2.282, -0.483, 14.422], [-6.901, -9.768, 14.542], [-5.055, -3.935, 14.529], [-10.314, -10.848, 14.605], [-8.407, -5.039, 14.594], [-4.251, -6.255, 14.671], [-7.63, -7.412, 14.702], [-7.875, -1.056, 15.683], [-8.232, -11.457, 15.712], [-4.777, -10.287, 15.754], [-7.109, -3.336, 15.66], [-3.63, -2.212, 15.634], [-9.782, -6.816, 15.77], [-6.335, -5.663, 15.785], [-2.856, -4.505, 15.68], [-9.006, -9.132, 15.805], [-5.543, -7.998, 15.82], [-5.747, -1.632, 16.904], [-2.282, -0.482, 16.908], [-10.358, -10.873, 16.987], [-4.975, -3.93, 16.913], [-1.52, -2.782, 16.838], [-7.668, -7.412, 17.036], [-4.201, -6.242, 17.005], [-8.441, -5.089, 16.989], [-6.906, -9.726, 17.002], [-3.423, -8.558, 16.966], [-3.637, -2.191, 18.142], [-7.861, -1.058, 18.182], [-8.258, -11.457, 18.223], [-2.843, -4.5, 18.162], [-7.097, -3.349, 18.166], [-5.546, -8.002, 18.253], [-9.776, -6.828, 18.227], [-6.335, -5.669, 18.227], [-4.785, -10.288, 18.22], [-9.015, -9.153, 18.267], [-5.757, -1.639, 19.508], [-2.278, -0.479, 19.414], [-10.38, -10.87, 19.47], [-4.965, -3.942, 19.369], [-1.521, -2.772, 19.374], [-7.657, -7.41, 19.475], [-4.203, -6.246, 19.426], [-8.429, -5.08, 19.51], [-6.907, -9.733, 19.535], [-3.428, -8.554, 19.512], [-3.628, -2.184, 20.663], [-7.872, -1.067, 20.738], [-8.28, -11.445, 20.734], [-2.854, -4.514, 20.637], [-7.109, -3.351, 20.674], [-5.554, -8.0, 20.699], [-9.748, -6.821, 20.663], [-6.325, -5.658, 20.684], [-4.787, -10.278, 20.734], [-9.006, -9.144, 20.747]]}, "structure_relaxed_in_r2scan": {"lattice_angstrom": [[-7.693, 0.0, 0.0], [-3.846, -11.539, 0.0], [3.284, 4.419, 36.033]], "species": ["V", "V", "V", "V", "V", "V", "V", "V", "V", "V", "Ni", "Ni", "Ni", "Ni", "Ni", "Ni", "Ni", "Ni", "Ni", "Ni", "Si", "Si", "Si", "Si", "Si", "Si", "Ni", "Si", "Ni", "Si", "Si", "Si", "Ni", "Si", "Ni", "Ni", "Si", "Ni", "Ni", "Si", "Si", "Si", "Si", "Si", "Si", "Si", "Si", "Si", "Si", "Si", "Si", "Si", "Si", "Si", "Si", "Si", "Si", "Si", "Si", "Si", "Si", "Si", "Si", "Si", "Si", "Si", "Si", "Si", "Si", "Si", "Si", "Si", "Si", "Si", "Si", "Si", "Si", "Si", "Si", "Si", "Si", "Si", "Si", "Si", "Si", "Si", "Si", "Si", "Si", "Si", "Si", "Si", "Si", "Si", "Si", "Si", "Si", "Si", "Si", "Si", "Si", "Si", "Si", "Si", "Si", "Si", "Si", "Si", "Si", "Si", "Si", "Si", "Si", "Si", "Si", "Si", "Si", "Si", "Si", "Si", "Si", "Si", "Si", "Ni", "Si", "Si", "Ni", "Si", "Si", "Ni", "Ni", "Ni", "Si", "Ni", "Si", "Ni", "Si", "Ni", "Ni", "Ni", "Si", "Si", "Si", "Si", "Si", "Ni", "Ni", "Ni", "Ni", "Ni", "Ni", "Ni", "Ni", "Ni", "Ni", "V", "V", "V", "V", "V", "V", "V", "V", "V", "V", "Ni", "Ni", "Ni", "Ni", "Ni", "Ni", "Ni", "Ni", "Ni", "Ni", "Ni", "Ni", "Ni", "Ni", "Ni", "Ni", "Ni", "Ni", "Ni", "Ni", "V", "V", "V", "V", "V", "V", "V", "V", "V", "V", "Ni", "Ni", "Ni", "Ni", "Ni", "Ni", "Ni", "Ni", "Ni", "Ni", "Ni", "Ni", "Ni", "Ni", "Ni", "Ni", "Ni", "Ni", "Ni", "Ni"], "cartesian_positions_angstrom": [[-8.306, -8.238, -14.331], [-7.435, -10.738, -14.282], [-4.771, -7.279, -14.266], [-5.604, -4.804, -14.23], [-7.056, -0.265, -14.22], [-2.127, -3.749, -14.171], [-2.835, -1.432, -14.01], [-6.326, -2.628, -13.944], [-9.044, -6.014, -13.912], [-3.993, -9.503, -13.914], [-5.339, -11.272, -12.866], [-5.0, -0.803, -12.789], [-6.49, -9.011, -12.858], [-9.251, -9.954, -12.774], [-0.714, -2.043, -12.734], [-4.095, -3.052, -12.63], [-2.682, -7.763, -12.614], [-6.582, -6.486, -12.662], [-3.847, -5.592, -12.534], [-7.832, -4.386, -12.52], [-8.253, -7.896, -11.905], [-4.824, -7.796, -11.826], [-5.678, -4.387, -11.776], [-2.258, -4.019, -11.709], [-7.283, -11.006, -11.728], [-7.281, -0.24, -11.73], [-6.177, -2.179, -11.176], [-10.695, -9.504, -11.096], [-5.288, -9.961, -10.895], [-3.916, -1.739, -10.724], [-8.275, -2.678, -10.525], [-7.596, -5.777, -10.58], [-9.265, -11.265, -10.348], [-3.405, -6.064, -10.366], [-6.548, -7.758, -10.295], [-9.215, -7.655, -9.849], [-7.734, -9.632, -9.769], [-6.538, -4.018, -9.644], [-4.068, -8.246, -9.622], [-5.462, -5.929, -9.071], [-5.628, -1.935, -8.962], [-2.176, -1.884, -9.03], [-9.321, -5.576, -8.882], [-10.004, -9.562, -8.718], [-5.662, -9.632, -8.679], [-5.894, -0.055, -7.542], [-5.775, -3.87, -7.501], [-1.971, -0.078, -7.494], [-1.97, -3.721, -7.516], [-5.65, -7.64, -7.441], [-9.474, -7.563, -7.451], [-7.593, -7.685, -6.097], [-7.713, -3.822, -6.142], [-3.738, -7.66, -6.105], [-3.862, -3.867, -6.138], [-3.92, -0.0, -6.165], [-0.062, -0.04, -6.113], [-7.693, -5.77, -4.76], [-7.693, -1.923, -4.76], [-3.846, -5.77, -4.76], [-3.846, -1.923, -4.76], [-7.693, -9.616, -4.76], [-3.846, -9.616, -4.76], [-5.77, -9.616, -3.4], [-5.77, -5.77, -3.4], [-9.616, -9.616, -3.4], [-1.923, -5.77, -3.4], [-1.923, -1.923, -3.4], [-5.77, -1.923, -3.4], [-5.77, -7.693, -2.04], [-5.77, -3.846, -2.04], [-9.616, -7.693, -2.04], [-1.923, -3.846, -2.04], [-1.923, 0.0, -2.04], [-5.77, 0.0, -2.04], [0.0, 0.0, -0.68], [-3.846, -7.693, -0.68], [-3.846, 0.0, -0.68], [-7.693, -7.693, -0.68], [-7.693, -3.846, -0.68], [-3.846, -3.846, -0.68], [-3.846, -9.616, 0.68], [-3.846, -5.77, 0.68], [-7.693, -9.616, 0.68], [-7.693, -5.77, 0.68], [-7.693, -1.923, 0.68], [-3.846, -1.923, 0.68], [-5.77, -1.923, 2.04], [-9.616, -9.616, 2.04], [-1.923, -1.923, 2.04], [-5.77, -9.616, 2.04], [-5.77, -5.77, 2.04], [-1.923, -5.77, 2.04], [-5.77, 0.0, 3.4], [-9.616, -7.693, 3.4], [-1.923, 0.0, 3.4], [-5.77, -7.693, 3.4], [-5.77, -3.846, 3.4], [-1.923, -3.846, 3.4], [-3.846, -3.846, 4.76], [-3.846, 0.0, 4.76], [-7.693, -3.846, 4.76], [0.0, 0.0, 4.76], [-3.846, -7.693, 4.76], [-7.693, -7.693, 4.76], [-3.858, -1.914, 6.158], [-7.665, -9.631, 6.159], [-7.7, -1.902, 6.15], [-3.807, -9.619, 6.103], [-3.871, -5.775, 6.116], [-7.785, -5.775, 6.062], [-5.87, -5.795, 7.343], [-9.61, -9.59, 7.499], [-5.688, -9.644, 7.48], [-1.955, -5.746, 7.512], [-1.931, -1.839, 7.522], [-5.783, -1.985, 7.544], [-5.864, -7.67, 8.735], [-6.108, -3.973, 8.752], [-1.878, -3.755, 8.864], [-9.574, -7.678, 8.941], [-5.526, -11.487, 8.94], [-5.748, -0.643, 9.492], [-9.604, -9.989, 9.715], [-3.879, -6.782, 9.834], [-4.096, -4.412, 9.884], [-7.784, -8.392, 10.077], [-7.453, -10.75, 10.082], [-7.511, -6.209, 10.233], [-7.841, -4.062, 10.255], [-11.536, -11.504, 10.501], [-5.705, -7.487, 10.99], [-3.955, -1.475, 10.971], [-2.485, -3.225, 11.029], [-4.579, -9.466, 11.238], [-10.212, -8.208, 11.248], [-8.192, -2.073, 11.257], [-2.139, -0.524, 11.79], [-5.996, -1.547, 11.728], [-6.759, -9.68, 11.983], [-4.998, -3.753, 11.997], [-10.19, -10.598, 12.113], [-7.685, -7.557, 12.244], [-8.742, -4.816, 12.163], [-3.963, -6.731, 12.285], [-6.14, -5.711, 12.975], [-7.096, -3.41, 12.991], [-8.237, -11.465, 13.11], [-3.124, -4.642, 13.151], [-3.668, -2.22, 13.133], [-9.58, -6.737, 13.246], [-4.706, -10.305, 13.299], [-7.809, -0.993, 13.226], [-8.948, -9.115, 13.302], [-5.566, -8.038, 13.365], [-1.538, -2.816, 14.246], [-3.368, -8.547, 14.438], [-5.744, -1.642, 14.4], [-2.257, -0.492, 14.458], [-6.899, -9.773, 14.543], [-5.007, -3.934, 14.549], [-10.311, -10.864, 14.622], [-8.395, -5.048, 14.588], [-4.208, -6.289, 14.677], [-7.616, -7.425, 14.703], [-7.862, -1.059, 15.688], [-8.218, -11.465, 15.731], [-4.754, -10.295, 15.766], [-7.088, -3.348, 15.649], [-3.611, -2.217, 15.657], [-9.761, -6.824, 15.776], [-6.314, -5.67, 15.748], [-2.836, -4.519, 15.697], [-8.99, -9.144, 15.807], [-5.522, -8.004, 15.82], [-5.736, -1.643, 16.921], [-2.268, -0.483, 16.932], [-10.345, -10.878, 16.995], [-4.967, -3.94, 16.917], [-1.495, -2.78, 16.84], [-7.65, -7.422, 17.029], [-4.187, -6.241, 17.003], [-8.416, -5.095, 16.989], [-6.891, -9.732, 17.022], [-3.411, -8.558, 16.977], [-3.623, -2.202, 18.157], [-7.839, -1.058, 18.2], [-8.245, -11.46, 18.25], [-2.817, -4.504, 18.174], [-7.089, -3.358, 18.179], [-5.533, -8.002, 18.264], [-9.757, -6.827, 18.244], [-6.322, -5.677, 18.228], [-4.766, -10.281, 18.243], [-9.007, -9.151, 18.273], [-5.746, -1.646, 19.529], [-2.26, -0.475, 19.435], [-10.37, -10.866, 19.485], [-4.947, -3.95, 19.383], [-1.511, -2.768, 19.386], [-7.644, -7.414, 19.478], [-4.191, -6.243, 19.442], [-8.418, -5.081, 19.535], [-6.904, -9.736, 19.568], [-3.412, -8.546, 19.548], [-3.612, -2.187, 20.687], [-7.852, -1.059, 20.755], [-8.276, -11.452, 20.766], [-2.844, -4.503, 20.659], [-7.101, -3.356, 20.698], [-5.545, -7.997, 20.733], [-9.728, -6.812, 20.709], [-6.308, -5.665, 20.703], [-4.773, -10.272, 20.762], [-9.002, -9.14, 20.768]]}}, {"contact_face": "(103)", "contact_strains_percent": [2.6, 2.3], "area_angstrom2": 59.2, "formula": "Ni50Si71V21", "electron_barrier_eV": 0.45, "hole_barrier_eV": 0.67, "interface_energy_J_per_m2": -0.08, "rough_electron_barriers_at_the_semiconductors_upper_and_lower_faces_from_the_field_in_its_middle_eV": [0.39, 0.51], "k_mesh": [4, 4, 1], "largest_force_eV_per_angstrom": 0.083, "relaxation_settled": true, "thickest_mixed_layer_angstrom": 2.3, "contact_atoms": 71, "contact_atoms_over_3.6_angstrom_from_the_semiconductors": 30, "structure_from_the_learned_potential": {"lattice_angstrom": [[7.693, 0.0, 0.0], [0.0, 7.693, 0.0], [-1.517, -0.329, 36.113]], "species": ["V", "V", "V", "Ni", "Ni", "Ni", "Ni", "Ni", "Ni", "Si", "Si", "Si", "V", "Si", "Ni", "Ni", "Ni", "Ni", "Ni", "Ni", "Si", "Si", "Ni", "V", "Si", "Si", "Si", "Si", "Si", "Si", "Si", "Si", "Si", "Si", "Si", "Si", "Si", "Si", "Si", "Si", "Si", "Si", "Si", "Si", "Si", "Si", "Si", "Si", "Si", "Si", "Si", "Si", "Si", "Si", "Si", "Si", "Si", "Si", "Si", "Si", "Si", "Si", "Si", "Si", "Si", "Si", "Si", "Si", "Si", "Si", "Si", "Si", "Si", "Si", "Si", "Si", "Si", "Si", "Si", "Si", "Si", "Si", "Ni", "Si", "Si", "Si", "Si", "Ni", "Ni", "Si", "Ni", "Ni", "V", "Ni", "Ni", "Si", "Si", "V", "Ni", "V", "Ni", "Ni", "V", "Ni", "Ni", "Ni", "Ni", "Ni", "Ni", "V", "V", "V", "Ni", "Ni", "Ni", "Ni", "Ni", "Ni", "V", "V", "V", "Ni", "Ni", "Ni", "Ni", "Ni", "Ni", "V", "V", "V", "Ni", "Ni", "Ni", "Ni", "Ni", "Ni", "V", "V", "V", "Ni", "Ni", "Ni"], "cartesian_positions_angstrom": [[7.52, 0.896, -14.253], [4.944, 3.529, -14.113], [2.469, 5.984, -14.07], [2.4, 3.465, -14.086], [2.461, 0.876, -14.069], [7.524, 3.477, -14.079], [4.986, 6.006, -14.011], [5.01, 0.882, -13.991], [7.572, 6.015, -13.932], [1.099, 7.492, -12.533], [6.365, 2.217, -12.475], [1.123, 4.471, -12.436], [3.641, 2.192, -12.45], [6.097, 7.149, -12.383], [1.1, 2.121, -12.362], [3.659, 4.745, -12.274], [3.799, 7.31, -12.127], [6.339, 4.692, -12.144], [1.927, 6.179, -10.973], [5.283, 1.129, -10.764], [2.398, 0.932, -10.773], [4.934, 3.438, -10.717], [7.339, 2.911, -10.477], [2.326, 3.533, -10.354], [4.09, 5.808, -10.294], [7.634, 5.23, -10.265], [1.127, 1.883, -8.889], [1.966, 5.755, -8.8], [5.883, 5.836, -8.78], [6.211, 1.982, -8.778], [1.972, 3.76, -7.566], [1.805, 7.711, -7.483], [5.78, 0.065, -7.477], [5.794, 3.884, -7.448], [3.856, 3.824, -6.127], [3.803, 0.032, -6.169], [0.044, 3.856, -6.14], [-0.039, -0.012, -6.064], [3.846, 5.77, -4.76], [3.846, 1.923, -4.76], [0.0, 5.77, -4.76], [0.0, 1.923, -4.76], [5.77, 1.923, -3.4], [5.77, 5.77, -3.4], [1.923, 1.923, -3.4], [1.923, 5.77, -3.4], [5.77, 3.846, -2.04], [5.77, 7.693, -2.04], [1.923, 3.846, -2.04], [1.923, 7.693, -2.04], [0.0, 0.0, -0.68], [0.0, 3.846, -0.68], [3.846, 0.0, -0.68], [3.846, 3.846, -0.68], [0.0, 1.923, 0.68], [0.0, 5.77, 0.68], [3.846, 1.923, 0.68], [3.846, 5.77, 0.68], [1.923, 5.77, 2.04], [1.923, 1.923, 2.04], [5.77, 5.77, 2.04], [5.77, 1.923, 2.04], [1.923, 7.693, 3.4], [1.923, 3.846, 3.4], [5.77, 7.693, 3.4], [5.77, 3.846, 3.4], [3.846, 3.846, 4.76], [3.846, 0.0, 4.76], [0.0, 3.846, 4.76], [0.0, 0.0, 4.76], [3.794, 5.774, 6.112], [3.808, 1.92, 6.141], [7.729, 5.78, 6.105], [7.728, 1.904, 6.149], [5.764, 5.702, 7.353], [5.764, 1.922, 7.426], [1.908, 5.888, 7.532], [1.932, 1.899, 7.61], [5.825, 7.636, 8.63], [1.835, 3.913, 8.756], [5.77, 3.816, 8.796], [2.202, 0.718, 9.669], [1.973, 6.204, 9.821], [3.862, 4.437, 9.99], [7.485, 7.006, 10.082], [4.27, 7.08, 10.235], [7.494, 4.578, 10.208], [1.783, 3.964, 11.051], [5.801, 3.388, 11.225], [0.175, 2.48, 11.527], [0.99, 0.449, 11.558], [6.062, 5.851, 11.591], [6.006, 0.702, 11.69], [3.434, 0.852, 11.685], [3.501, 5.718, 11.811], [3.684, 3.161, 12.051], [1.165, 5.895, 12.136], [7.34, 4.382, 13.366], [7.353, 7.027, 13.418], [4.843, 7.103, 13.418], [4.894, 4.497, 13.436], [4.835, 1.914, 13.476], [2.124, 1.924, 13.498], [2.313, 7.149, 13.512], [2.278, 4.428, 13.506], [7.28, 1.803, 13.546], [0.954, 5.71, 15.122], [3.506, 3.178, 15.173], [6.041, 0.569, 15.208], [6.067, 3.176, 15.216], [0.925, 0.586, 15.229], [3.596, 5.786, 15.137], [3.522, 0.668, 15.201], [6.13, 5.734, 15.148], [0.91, 3.177, 15.173], [7.347, 4.44, 16.893], [2.198, 1.891, 16.889], [4.784, 6.995, 16.898], [4.777, 1.892, 16.911], [7.369, 6.994, 16.884], [2.214, 4.454, 16.87], [2.244, 6.997, 16.881], [4.784, 4.469, 16.892], [7.339, 1.879, 16.924], [6.031, 3.16, 18.606], [0.932, 0.566, 18.605], [3.482, 5.702, 18.602], [3.48, 0.576, 18.61], [6.058, 5.716, 18.604], [0.906, 3.142, 18.635], [0.943, 5.722, 18.61], [3.48, 3.174, 18.616], [6.058, 0.577, 18.642], [4.727, 1.86, 20.31], [7.333, 6.945, 20.345], [2.173, 4.435, 20.326], [2.223, 6.996, 20.324], [4.748, 4.424, 20.332], [7.355, 1.88, 20.282], [7.313, 4.46, 20.337], [2.224, 1.867, 20.357], [4.753, 6.945, 20.345]]}, "structure_relaxed_in_r2scan": {"lattice_angstrom": [[7.693, 0.0, 0.0], [0.0, 7.693, 0.0], [-1.47, -0.305, 36.141]], "species": ["V", "V", "V", "Ni", "Ni", "Ni", "Ni", "Ni", "Ni", "Si", "Si", "Si", "V", "Si", "Ni", "Ni", "Ni", "Ni", "Ni", "Ni", "Si", "Si", "Ni", "V", "Si", "Si", "Si", "Si", "Si", "Si", "Si", "Si", "Si", "Si", "Si", "Si", "Si", "Si", "Si", "Si", "Si", "Si", "Si", "Si", "Si", "Si", "Si", "Si", "Si", "Si", "Si", "Si", "Si", "Si", "Si", "Si", "Si", "Si", "Si", "Si", "Si", "Si", "Si", "Si", "Si", "Si", "Si", "Si", "Si", "Si", "Si", "Si", "Si", "Si", "Si", "Si", "Si", "Si", "Si", "Si", "Si", "Si", "Ni", "Si", "Si", "Si", "Si", "Ni", "Ni", "Si", "Ni", "Ni", "V", "Ni", "Ni", "Si", "Si", "V", "Ni", "V", "Ni", "Ni", "V", "Ni", "Ni", "Ni", "Ni", "Ni", "Ni", "V", "V", "V", "Ni", "Ni", "Ni", "Ni", "Ni", "Ni", "V", "V", "V", "Ni", "Ni", "Ni", "Ni", "Ni", "Ni", "V", "V", "V", "Ni", "Ni", "Ni", "Ni", "Ni", "Ni", "V", "V", "V", "Ni", "Ni", "Ni"], "cartesian_positions_angstrom": [[7.487, 0.896, -14.246], [4.917, 3.529, -14.109], [2.48, 5.983, -14.099], [2.396, 3.47, -14.143], [2.462, 0.886, -14.109], [7.499, 3.486, -14.078], [4.986, 6.016, -14.029], [4.985, 0.878, -14.045], [7.579, 6.03, -13.949], [1.159, 7.499, -12.57], [6.336, 2.224, -12.485], [1.135, 4.453, -12.448], [3.627, 2.192, -12.466], [6.101, 7.209, -12.412], [1.083, 2.11, -12.411], [3.648, 4.757, -12.314], [3.809, 7.297, -12.106], [6.334, 4.757, -12.14], [1.912, 6.189, -10.968], [5.24, 1.174, -10.759], [2.374, 0.949, -10.793], [4.913, 3.457, -10.756], [7.315, 2.956, -10.527], [2.346, 3.53, -10.39], [4.055, 5.748, -10.273], [7.644, 5.234, -10.236], [1.103, 1.886, -8.869], [1.976, 5.74, -8.781], [5.862, 5.831, -8.774], [6.263, 1.973, -8.79], [1.972, 3.737, -7.555], [1.821, 7.717, -7.483], [5.782, 0.059, -7.481], [5.798, 3.869, -7.458], [3.862, 3.818, -6.132], [3.811, 0.032, -6.163], [0.037, 3.857, -6.136], [-0.038, -0.014, -6.07], [3.846, 5.77, -4.76], [3.846, 1.923, -4.76], [0.0, 5.77, -4.76], [0.0, 1.923, -4.76], [5.77, 1.923, -3.4], [5.77, 5.77, -3.4], [1.923, 1.923, -3.4], [1.923, 5.77, -3.4], [5.77, 3.846, -2.04], [5.77, 7.693, -2.04], [1.923, 3.846, -2.04], [1.923, 7.693, -2.04], [0.0, 0.0, -0.68], [0.0, 3.846, -0.68], [3.846, 0.0, -0.68], [3.846, 3.846, -0.68], [0.0, 1.923, 0.68], [0.0, 5.77, 0.68], [3.846, 1.923, 0.68], [3.846, 5.77, 0.68], [1.923, 5.77, 2.04], [1.923, 1.923, 2.04], [5.77, 5.77, 2.04], [5.77, 1.923, 2.04], [1.923, 7.693, 3.4], [1.923, 3.846, 3.4], [5.77, 7.693, 3.4], [5.77, 3.846, 3.4], [3.846, 3.846, 4.76], [3.846, 0.0, 4.76], [0.0, 3.846, 4.76], [0.0, 0.0, 4.76], [3.796, 5.781, 6.118], [3.791, 1.918, 6.14], [7.723, 5.786, 6.106], [7.726, 1.901, 6.144], [5.766, 5.708, 7.365], [5.755, 1.925, 7.409], [1.904, 5.907, 7.516], [1.916, 1.866, 7.623], [5.816, 7.653, 8.653], [1.82, 3.918, 8.722], [5.788, 3.816, 8.785], [2.206, 0.676, 9.705], [1.939, 6.163, 9.799], [3.821, 4.366, 9.97], [7.488, 7.046, 10.116], [4.257, 7.062, 10.268], [7.514, 4.604, 10.228], [1.772, 3.898, 11.052], [5.76, 3.459, 11.136], [0.1, 2.499, 11.56], [0.98, 0.491, 11.61], [6.051, 5.891, 11.581], [5.986, 0.748, 11.68], [3.423, 0.86, 11.709], [3.505, 5.656, 11.795], [3.702, 3.126, 12.05], [1.176, 5.888, 12.117], [7.352, 4.365, 13.336], [7.354, 7.011, 13.427], [4.836, 7.101, 13.404], [4.906, 4.476, 13.43], [4.813, 1.89, 13.529], [2.108, 1.918, 13.519], [2.313, 7.11, 13.524], [2.288, 4.409, 13.503], [7.26, 1.778, 13.573], [0.95, 5.687, 15.117], [3.492, 3.175, 15.179], [6.033, 0.55, 15.219], [6.083, 3.178, 15.201], [0.923, 0.575, 15.23], [3.598, 5.757, 15.144], [3.505, 0.637, 15.221], [6.136, 5.718, 15.148], [0.917, 3.173, 15.2], [7.343, 4.433, 16.902], [2.197, 1.878, 16.896], [4.789, 6.984, 16.893], [4.781, 1.886, 16.918], [7.375, 6.992, 16.893], [2.218, 4.45, 16.892], [2.252, 6.993, 16.891], [4.8, 4.468, 16.904], [7.351, 1.888, 16.928], [6.051, 3.161, 18.616], [0.941, 0.577, 18.609], [3.498, 5.714, 18.596], [3.504, 0.581, 18.618], [6.077, 5.723, 18.605], [0.924, 3.16, 18.642], [0.967, 5.735, 18.628], [3.506, 3.19, 18.626], [6.085, 0.6, 18.649], [4.762, 1.884, 20.324], [7.351, 6.965, 20.348], [2.219, 4.466, 20.328], [2.245, 7.013, 20.33], [4.788, 4.452, 20.332], [7.378, 1.89, 20.309], [7.338, 4.481, 20.357], [2.254, 1.89, 20.356], [4.793, 6.966, 20.361]]}}], "notes_on_the_results": {"notes": ["in all of its cells the two crystals have mixed, so the interface isn't abrupt: the barrier there is that of the mixed layer found, and not of the contact's own crystal and face, and the interface energy includes the heat of that reaction, as far as this thin cell and short search let it go", "the search could add or remove atoms at the chemical potentials given, as if from a reservoir, and the interface energy includes what that gained; had the two crystals been their only source, with pure elements left over, the same cells would give 0.12 J/m², or less if those elements reacted in turn"]}, "run_times": ["structure search with the learned potential PET-MAD, 9 runs (138 to 227 atoms): 633 to 1,554 s each on 16 vCPUs (AMD EPYC, Intel Xeon).", "r²SCAN relaxation in our DFT code, 4 runs (138 to 215 atoms): 124 to 480 s each on 16 vCPUs (AMD EPYC).", "r²SCAN single point in our DFT code (214 atoms): 1,348 s on 60 vCPUs (Intel Xeon).", "r²SCAN single point in our DFT code, 3 runs (138 to 215 atoms): 187 to 321 s each on 16 vCPUs (AMD EPYC, Intel Xeon)."]}